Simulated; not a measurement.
{"formula": "BaLa2O4", "space_group": "Pnma", "property": "barrier to an ion's migration", "of": {"ion": "Ba", "charge": 2, "mechanism": "vacancy", "path": "the easiest"}, "method": {"name": "r²SCAN in a supercell, on paths from nudged elastic bands in the learned potential PET-MAD", "program": "The DFT code, with UPET 0.3.1 and ASE 3.30 for the paths", "known_error": "For doubly charged ions in crystals without moments we have compared only four barriers with measurements, which plain r²SCAN missed by 0.1 to 0.3 eV, three of them too low."}, "notes": ["The barrier is the least energy, above the lowest form of one isolated vacancy, at which the hops that were found join into an endless path. The energy to make the vacancy, its binding to other defects, and zero-point motion are left out.", "The supercell has 84 atoms and repeats every 10.7 Å, with the crystal's lattice held. The vacancy is made by removing Ba²⁺, against a uniform background charge, so no polaron goes with it.", "The potential's own figures and the size corrections come from structures that the learned potential PET-MAD relaxed and DFT didn't. The potential was trained on r²SCAN, and has no notion of charge.", "Each energy has its own size correction, for the strain between the defect and its periodic copies, which the potential finds in a cell of 168 atoms. By a sum over point charges, the charge's interaction with its copies makes the barrier too high by about 0.8 eV divided by the static permittivity, which wasn't calculated.", "Fixed settings of the search for hops, unless a run says otherwise: BFGS relaxes the defect's forms to 0.015 eV/Å or for 150 steps, whichever comes first. Each hop is first relaxed halfway along, in up to 5 of the roomiest ways past the atoms in between. Only hops that may bear on a barrier, and a few more, get a band, by one of those ways. Another way gets one only if its middle lies below that band's top, so a lower way can be missed. A band starts with 5 to 9 images between its ends, and has springs of 1 eV/Å² and the improved tangent. FIRE moves it to 0.3 eV/Å or for 25 steps, and then, with its top image climbing and looser limits for the others, to 0.04 eV/Å or for 80 steps. A band that passes a resting place is split there. A top image that hasn't settled is then moved on its own, by BFGS. A hop is given up if its ends relax to other places, if over 0.12 eV/Å is left on its top image, or if an atom jumps over 2.2 Å between images. In a larger cell BFGS relaxes each form and saddle to 0.01 eV/Å or for 110 steps, with a saddle kept from moving along its unstable mode, or along its band if none is found. It counts as lost there if its fastest atom's distance to one of its 4 nearest neighbours changes by over 0.3 Å. Any band still running 120 minutes into the search is stopped, and so is any relaxation at 180 minutes.", "Fixed settings of the denser bands in PET-MAD: up to 12 hops that still have no saddle, and may decide the easiest path or the barrier that was asked for, get such bands from two starts, and keep the lower. Those have 7 to 35 images between their ends, whatever number the run has set, and springs of 5 eV/Å². FIRE moves them whole for up to 250 steps, and only then do their top images climb, by BFGS. They are given up 220 minutes into the search, and in this potential the search's other two limits on time are 180 minutes longer than usual.", "Fixed settings of DFT's correction of a hop: it takes up to 10 quasi-Newton steps, which start from the potential's force constants and move no atom over 0.2 Å. They end once the next is predicted to change the energy by under 0.02 eV, or 0.06 after the last that is allowed, and that change is added. A saddle whose first forces reach 0.15 eV/Å (rms) is also tested by a step off it, if any step is left.", "The remaining notes are on the crystal's structure and ground state.", "The gap in r²SCAN is typically 20 to 30% too narrow, by our tests."], "caution": "Some of these results are doubtful; see the notes after them.", "values": {"barrier_eV": 0.72, "path_crosses_the_crystal": "along b", "hops_calculated_in_DFT": [{"between": "two Ba sites", "length_Å": 3.7, "direction": "along b", "saddle_above_the_lowest_form_eV": 0.72}], "neighbours_of_the_moving_ion": {"at_the_limiting_saddle": "3 O at 2.41 to 2.57 Å, 2 more O at 3.28 Å and 7 La at 3.57 to 4.10 Å", "nearest_other_atom_there": "O at 3.70 Å", "nearest_O_there_had_they_not_moved": "2.07 to 2.32 Å", "nearest_O_when_it_is_on_its_lattice_site": "8 at 2.80 to 3.12 Å"}, "size_correction_in_the_barrier_eV": -0.06, "by_the_learned_potential_alone": {"barrier_eV": 0.7, "energies_along_the_limiting_hop_without_size_correction_eV": [0.0, 0.13, 0.39, 0.66, 0.76, 0.65, 0.38, 0.13, 0.0], "limiting_hop_bows_by_Å": 0.2}}, "structure": {"cell": {"a": 10.715, "b": 3.703, "c": 12.652}, "sites": [["Ba", "4c", 0.2508, 0.25, 0.1456], ["La", "4c", 0.0733, 0.25, 0.8851], ["La", "4c", 0.0844, 0.25, 0.3886], ["O", "4c", 0.0684, 0.25, 0.5778], ["O", "4c", 0.2852, 0.25, 0.8219], ["O", "4c", 0.3726, 0.25, 0.5164], ["O", "4c", 0.4915, 0.25, 0.2837]], "relaxed_in": "r²SCAN", "starting_structure": "a calculated one from the Materials Project"}, "ground_state": {"method": "r²SCAN", "program": "dft", "energy_above_hull_meV_per_atom": 0, "magnetic_order": "none"}, "notes_on_the_results": {"notes": ["On the potential's vacancy and saddle, r²SCAN found forces of 0.08 eV/Å (rms). Relaxing them in r²SCAN moved atoms by up to 0.08 Å. That took 1 step for the vacancy and 1 step for the saddle.", "No barrier is given for all three directions, since Ba's sites don't join up in all three directions by hops of up to 6.3 Å, the longest that the search follows.", "In the supercell the potential has 0.76 eV for the saddle that limits its own easiest path, and on the same structures, with no atom moved, a second potential, PET-OMat, has 0.80 eV.", "The search follows a limited number of forms and hops, and can miss a lower path. Of 2 candidate hops, 1 was followed to a saddle."]}, "run_times": {"this_property": ["The learned potential PET-MAD, relaxations and nudged elastic bands for a vacancy's hops, then single points of the smaller cell in PET-OMat (83 atoms, at least 1 path, minima and saddles relaxed again with 167 atoms): 1.7 min on 16 vCPUs (Intel Xeon).", "The learned potential PET-MAD, finite-difference Hessian to precondition DFT's steps, 2 runs (83 atoms): 71 s to 1.7 min each on 4 vCPUs (AMD EPYC).", "r²SCAN single point, 4 runs (83 atoms, 1 k-point, charged cell): 37 to 46 s each on 4 vCPUs (AMD EPYC), summing to 2.8 min.", "Together these used 50 vCPU-minutes."]}}